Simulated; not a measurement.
{"formula": "Sc8CO3S3", "space_group": "R-3m", "property": "optical response and colour of a metal", "method": {"name": "r²SCAN", "program": "dft", "known_error": "In our tests on 21 metals, its reflectance near 633 nm missed the measured one by 4 percentage points in the median, but by 19 to 28 in copper, TiN and AuAl₂, and in an earlier test by 38 in VN."}, "notes": ["The spectrum is that of independent particles, without local fields or spin–orbit coupling. The free electrons' damping isn't calculated, but taken as 0.1 eV. The transitions between bands are smeared by 0.1 eV, and their lifetimes, which would smooth peaks and dips, are left out.", "A reflectance is a flat surface's at normal incidence, and the colour is that of its mirror reflection in daylight. They and ε are means over polarisations. The film is free-standing and has that mean ε, and the sunlight is AM1.5G. The sphere is far smaller than the wavelength, and a value for a range is a mean over photon energy.", "The lowest plasmon is taken as the first energy at which ε₁ rises through zero with an ε₂ under 2, or under 5 if that zero is sharp. The strongest peak of energy loss can lie far higher. Over 8 eV ε₁ often grazes zero, so the plasmon can be many eV wide, and another zero could have counted. Its energy hasn't been tested against measurement."], "values": {"unscreened_plasma_energy_of_free_electrons_eV": 2.33, "least_unscreened_plasma_energy_over_polarisations_eV": 1.96, "polarisation_of_plasmon_and_onset": "across c", "lowest_plasmon_eV": 16.19, "interband_onset_eV": null, "reflectance_percent": {"450 nm": 31, "550 nm": 46, "633 nm": 51, "650 nm": 53}, "permittivity_at_633_nm": {"ε1": -3.5, "ε2": 8.8}, "interband_ε2": {"0.5 eV": 63, "0.75 eV": 32, "1 eV": 26, "1.25 eV": 26, "1.5 eV": 16, "2 eV": 8.6, "3 eV": 4.2, "5 eV": 5.5}, "plasmonic_quality_−ε1/ε2_at_633_nm": 0.4, "colour_CIELAB": {"L*": 73, "a*": 2, "b*": 19, "C*": 19}, "sunlight_absorbed_by_an_opaque_piece_percent": 47, "daylight_through_a_10_nm_film_percent": 51, "width_of_hyperbolic_range_eV": 0.0, "absorption_of_a_small_sphere_in_water_um2_per_um3": {"400 to 700 nm": 34, "700 to 1350 nm": 7.5}, "mean_interband_ε2_from_800_to_2500_nm": 29}, "structure": {"cell": {"a": 6.707, "c": 17.192}, "sites": [["Sc", "6c", 0, 0, 0.2665], ["Sc", "18h", 0.1656, 0.8344, 0.0702], ["C", "3a", 0, 0, 0], ["O", "9e", 0.5, 0, 0], ["S", "9d", 0.5, 0, 0.5]], "relaxed_in": "r²SCAN", "starting_structure": "a calculated one from the Alexandria database"}, "ground_state": {"method": "r²SCAN", "program": "dft", "energy_above_hull_meV_per_atom": 91, "magnetic_order": "none"}, "notes_on_the_results": {"notes": ["The free electrons' plasma energy is 2.33 eV (2.5 across c and 2.0 along c). The plasmon is given for light polarised across c, where the crystal conducts best. That polarisation's ε₁ first rises through zero at 2.54 eV, but with an ε₂ of 4.7 that is too damped to count as a plasmon. With such a loss a zero counts only if its width is under a fifth of its energy, and this one's width is 1.62 eV. The lowest zero that is sharp, or has little loss, is the plasmon at 16.19 eV.", "For light polarised across c, the ε₂ of the transitions between bands is already over 1 at 0.3 eV, the lowest energy that is looked at, so no onset is given. A clear window, in which it stays under 1 just above the plasmon, is looked for only where the plasmon lies under 5 eV.", "Between 0.5 and 5 eV, a small sphere of it in water absorbs with its most prominent peak at 2.36 eV, where its cross-section for each volume is 41 μm² per μm³ and ε is −1.4 + 4.8i for the polarisation that absorbs most. The sphere's plasmon needs ε₁ near −3.5 and a small ε₂.", "From 0.74 eV to 1.23 eV, ε₁ is negative for one polarisation and positive for another, and that is the widest of several such stretches. But to count as hyperbolic it has to be larger in size than ε₂ in both, and no such range is 0.05 eV wide. Within that stretch it comes nearest at 0.84 eV, where ε is −16 + 34i across c and 8.4 + 17i along c."]}, "run_times": {"this_property": ["r²SCAN single point with independent-particle optics (15 atoms, 320 k-points, 174 bands, k·p interpolation between the k-points): 95 s on 4 vCPUs (AMD EPYC)."]}}